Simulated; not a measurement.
{"formula": "CaPd2GeSi", "space_group": "I4mm", "property": "band gap", "method": {"name": "HSE06, without phonons or spin–orbit coupling", "program": "dft", "known_error": "In our tests HSE06 closed several narrow gaps, of up to 0.3 eV, and an optical one of 0.75 eV. A zero can also be false where the real crystal has a lower symmetry."}, "values": {"band_gap_eV": 0.0}, "structure": {"cell": {"a": 4.238, "c": 10.023}, "sites": [["Ca", "2a", 0, 0, 0], ["Pd", "4b", 0, 0.5, 0.2451], ["Ge", "2a", 0, 0, 0.3831], ["Si", "2a", 0, 0, 0.6266]], "relaxed_in": "r²SCAN", "starting_structure": "a guess, made by putting other elements into another crystal's structure, and relaxing or resizing it with learned potentials"}, "ground_state": {"method": "r²SCAN", "program": "dft", "energy_above_hull_meV_per_atom": 0, "band_gap_eV": 0.0, "magnetic_order": "none"}, "run_times": {"this_property": ["HSE06 single point with band energies (5 atoms, 243 k-points, bands at 9 k-points): 38 s on 16 vCPUs (Intel Xeon)."]}}